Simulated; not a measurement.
{"series": "SiOCH(CH2N(CH3)2)(CH3)* → dmap* + Si* (dmap is 1-dimethylamino-2-propoxide, C5H12NO), on the clean faces of conductors", "what_changes": "the face", "about": "These values are gathered from the members' own records, and the series may have further members that aren't given here. A pair of members is compared in the methods that have both. The methods disagree on it if two put it in opposite orders, each by more than any stated margin, and it's otherwise too close to tell if one is within that margin. Signs are counted likewise. A percentage is null where the mean size is within the margin. Agreement between methods doesn't show that they're right.", "quantities": [{"quantity": "the reaction's energy, in eV", "methods_and_checks": ["Plane-wave PAW DFT. rev-vdW-DF2 made the structures and vibrations, from starts that learned potentials proposed, and r²SCAN+rVV10, optB88-vdW and RPBE are single points on those structures. optB88-vdW is close kin to rev-vdW-DF2, so their agreement shows little, and RPBE has no dispersion, so it binds large fragments too weakly. A star marks what is adsorbed. Each fragment is alone in its cell on a clean face, where a film that grows is crowded and rough. Energies are electronic, with no zero-point energy unless they say so. Against 9 binding energies of H, O and small molecules on Ru, Rh and Ir, derived from measurements, the mean absolute error was 0.33 eV (29% of the mean size) in rev-vdW-DF2, 0.49 (43%) in r²SCAN+rVV10, 0.33 (29%) in optB88-vdW and 0.29 (25%) in RPBE. In rev-vdW-DF2, all of them were too strong. RPBE's error is mostly that of NH₃ and two alkanes, which it binds too weakly or not at all. In rev-vdW-DF2, 7 differences between them of over 0.2 eV (0.61 on average) were 25% off, and 100% had the right sign. So rev-vdW-DF2 missed our pass mark (0.2 eV and 25%, with differences under 50% off and 85% right in sign). Trends between faces are barely tested. No measured case had a halogen, a precursor or a large ligand, or was on Mo or a compound."], "members": [{"member": "Cu(111)", "rev-vdW-DF2": 0.75, "r²SCAN+rVV10": 0.6, "optB88-vdW": 0.74}, {"member": "Ni(111)", "rev-vdW-DF2": 0.44, "r²SCAN+rVV10": 0.18, "optB88-vdW": 0.43, "RPBE": 0.8}, {"member": "NiSi(010)", "rev-vdW-DF2": -0.28, "r²SCAN+rVV10": -0.41, "optB88-vdW": -0.25, "RPBE": -0.09}, {"member": "NiSi(111)", "rev-vdW-DF2": -0.19, "r²SCAN+rVV10": -0.16, "optB88-vdW": -0.23, "RPBE": -0.16}, {"member": "NiSi₂(111)", "rev-vdW-DF2": -0.59, "r²SCAN+rVV10": -0.64, "optB88-vdW": -0.63, "RPBE": -0.76}, {"member": "δ-Ni₂Si(100)", "note": "Si* moves an atom of the slab by 0.76 Å, so it doesn't simply lie on the face as that was cut.", "rev-vdW-DF2": 0.22, "r²SCAN+rVV10": 0.38, "optB88-vdW": 0.19, "RPBE": 0.35}]}, {"quantity": "the barrier, as the rise from the reactants to the highest of them, the top and the products, in eV"}]}